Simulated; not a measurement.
{"formula": "La3Au8Sn3", "space_group": "Immm", "property": "orbital make-up of the electronic states", "method": {"name": "r²SCAN, with Löwdin's projections of the states", "program": "our DFT code", "known_error": "In our tests on 61 crystals, our DFT code and VASP agreed within 0.05 eV on a centre and 1 point on a share nine times in ten, but another choice of orbitals often changes a share by 10 to 60% of itself, and typically moves a centre by 0.1 eV, or by 0.3 for an early metal's d and 0.7 for a metal's p."}, "notes": ["Our DFT code projects the states on free atoms' orbitals, made orthogonal by Löwdin's method, and our own script averages over energy, so counts and shares are approximate.", "A shell's centre is the mean energy of the middle 80% of its filled states, over all its element's atoms, and its marks are the means around their 10% and 90% points. Its count includes its share of the bonds, so a formally empty shell has one too.", "Energies are from the Fermi level, and states are counted down to −12 eV, or −17 for La 5d, Sn 5s and Sn 5p. A shell may have gaps between its marks, so its centre is a mean and needn't be a level. Weight in a distant band can pull a mark far out, and the centre too.", "Densities of states are of both spins, and are converged to about 5%, except beside narrow peaks and in dips. Those at the Fermi level are averaged over about 0.1 eV, so beside a steep edge they take in its tail.", "The rest of the states lies in shells that aren't named, such as most elements' outer s, or in no orbital, as between the atoms. Most metals' empty p shells aren't projected on, so their neighbours' counts and shares take in part of that weight.", "The d shell of La is wide enough to take in part of the neighbours' states, so its weight in the filled states and at the Fermi level can be too high.", "The f shell of La is empty in the free atom, so its count is mixed in from other states, and its weight in the filled states and at the Fermi level depends much on the projection.", "These states are calculated without spin–orbit coupling, which would split Au 5d and Sn 5p."], "values": {"filled_shells": {"La 5d": {"electrons_per_atom": 2.1, "centre_eV": -2.79, "lower_mark_eV": -6.5, "upper_mark_eV": -0.3}, "La 4f": {"electrons_per_atom": 0.2, "centre_eV": -2.0, "lower_mark_eV": -5.5, "upper_mark_eV": -0.2}, "Au 5d": {"electrons_per_atom": 9.6, "centre_eV": -4.68, "lower_mark_eV": -5.9, "upper_mark_eV": -3.0}, "Sn 5s": {"electrons_per_atom": 1.5, "centre_eV": -7.31, "lower_mark_eV": -10.0, "upper_mark_eV": -1.8}, "Sn 5p": {"electrons_per_atom": 2.8, "centre_eV": -3.34, "lower_mark_eV": -7.1, "upper_mark_eV": -0.4}}, "states_at_the_fermi_level_per_eV_per_atom": 0.41, "mean_states_per_eV_per_atom_in_ranges_from_the_fermi_level": {"−1.5 to 0 eV": 0.44, "−0.3 to 0 eV": 0.44, "0 to 0.3 eV": 0.39, "0 to 1.5 eV": 0.81}, "shares_at_the_fermi_level_percent": {"La 5d": 33, "Sn 5p": 24, "Au 5d": 10, "La 4f": 6, "Sn 5s": 3, "the rest": 25}, "states_at_the_fermi_level_per_eV_per_atom_of_its_element": {"La 5d": 0.61, "La 4f": 0.11, "Au 5d": 0.072, "Sn 5s": 0.055, "Sn 5p": 0.45}}, "structure": {"cell": {"a": 4.644, "b": 10.083, "c": 13.838}, "sites": [["La", "2a", 0, 0, 0], ["La", "4i", 0, 0, 0.2999], ["Au", "8l", 0, 0.2849, 0.1381], ["Au", "8l", 0, 0.3662, 0.3344], ["Sn", "2d", 0.5, 0, 0.5], ["Sn", "4h", 0, 0.218, 0.5]], "relaxed_in": "r²SCAN", "starting_structure": "a calculated one from the Alexandria database"}, "ground_state": {"method": "r²SCAN", "program": "our DFT code", "energy_above_hull_meV_per_atom": 58, "magnetic_order": "none"}, "notes_on_the_results": {"notes": ["Within 1.5 eV of the Fermi level the density of states, per eV and atom and averaged over about 0.1 eV, is highest (3.38) at the upper end of that range. Within 1.5 eV of the Fermi level it is lowest (0.33) at the lower end of that range.", "The remaining notes are on the crystal's structure and ground state.", "Another structure of this formula, one from Alexandria in space group C2/m, lies 48 meV per atom below the crystal."]}, "run_times": {"this_property": ["Our DFT code, r²SCAN single point with density of states (14 atoms, 9×9×9 k-mesh, 16×16×16 k-mesh for the density of states): 4.1 min on 16 vCPUs (Intel Xeon)."]}}